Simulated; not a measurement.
{"formula": "Zr2N2Se", "space_group": "P6_3/mmc", "property": "Raman spectrum", "method": {"name": "harmonic modes at Γ, from force constants, Born charges and Raman tensors by perturbation theory in r²SCAN, with Placzek's formula for a powder's areas at 532 nm and 300 K, off resonance", "program": "The DFT code, with our own scripts for the modes, their symmetries and their areas", "known_error": "In our tests on 40 insulators, half of 110 measured Raman lines were met within 1.4%, and nine in ten within 7%; the line of largest area was the one that is measured strongest in 8 of 10 crystals (whose spectra we took from memory), and no efficiency was set against a measured one."}, "notes": ["Strongest means of largest area. Widths aren't calculated, and a narrow line may stand taller.", "Only a few kinds of bond are examined in naming a mode's motion, so it may also stretch others."], "caution": "Some of these results are doubtful; see the notes after them.", "structure": {"cell": {"a": 3.653, "c": 13.259}, "sites": [["Zr", "4f", "1/3", "2/3", 0.0982], ["N", "4f", "1/3", "2/3", 0.5658], ["Se", "2b", 0, 0, 0.25]], "relaxed_in": "r²SCAN", "starting_structure": "a calculated one from the Materials Project"}, "values": {"lines_allowed_by_symmetry": 7, "strongest_line_cm-1": 563, "strongest_line_percent_of_area": 34, "strongest_line_efficiency_1e-9_per_cm_per_sr": 2000, "total_efficiency_1e-9_per_cm_per_sr": 5800, "lines": [{"frequency_cm-1": 113, "symmetry": "E2g", "area_percent_of_strongest": 13, "kinetic_energy_and_motion": "Se 74%, Zr 24%"}, {"frequency_cm-1": 160, "symmetry": "E1g", "area_percent_of_strongest": 19, "kinetic_energy_and_motion": "Zr 97%"}, {"frequency_cm-1": 180, "symmetry": "E2g", "area_percent_of_strongest": 94, "kinetic_energy_and_motion": "Zr 73%, Se 26%"}, {"frequency_cm-1": 274, "symmetry": "A1g", "area_percent_of_strongest": 37, "kinetic_energy_and_motion": "Zr 99%"}, {"frequency_cm-1": 561, "symmetry": "E1g", "area_percent_of_strongest": "<1", "kinetic_energy_and_motion": "N 97%; stretches Zr–N"}, {"frequency_cm-1": 563, "symmetry": "E2g", "area_percent_of_strongest": 100, "kinetic_energy_and_motion": "N 97%; stretches Zr–N"}, {"frequency_cm-1": 573, "symmetry": "A1g", "area_percent_of_strongest": 27, "kinetic_energy_and_motion": "N 99%; stretches Zr–N"}], "optical_modes_by_where_symmetry_allows_them": {"Raman": "2A1g + 2E1g + 3E2g", "infrared": "2A2u + 2E1u", "neither Raman nor infrared": "3B1g + 2B2u + 2E2u"}, "mean_electronic_permittivity": 9.33}, "ground_state": {"method": "r²SCAN", "program": "dft", "energy_above_hull_meV_per_atom": 0, "magnetic_order": "none"}, "notes_on_the_results": {"notes": ["The line at 180 cm⁻¹ is 94% as strong as the strongest, so a small error could make them change places.", "With a least direct gap of only 1.87 eV in r²SCAN, the Raman strengths are rough, and in our test a gap of 1.2 eV gave ZnO the wrong strongest line. They grow fast as a gap narrows, so any error in the gap shows in them, and a laser of 2.33 eV that is near the real gap, or above it, gives other strengths, by resonance.", "A separate calculation of its harmonic spectrum, by frozen waves, found no imaginary mode at its own wavevectors.", "The remaining notes are on the crystal's structure and ground state.", "Learned potentials relaxed some other structures of this formula and put them higher, and DFT didn't calculate them, so one may still be lower.", "At its size, the gap in r²SCAN is typically 20 to 40% too narrow, by our tests, and can be under half the real one."]}, "run_times": {"this_property": ["r²SCAN DFPT Γ-point phonons, permittivity and Born charges with their ground state (10 atoms, 128 k-points, further k-points of its own for the field's response): 19 s on 16 vCPUs (AMD EPYC).", "r²SCAN DFPT Raman tensors and χ⁽²⁾ with their ground state (10 atoms, 98 k-points, 243-point k-mesh for the density and further k-points of its own for the field's response): 36 s on 16 vCPUs (AMD EPYC).", "Together these used 15 vCPU-minutes."]}}